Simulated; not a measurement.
{"formula": "Au4SiSb", "space_group": "P-1", "property": "electric field gradients and quadrupole couplings", "method": {"name": "r²SCAN", "program": "dft", "known_error": "These runs use's own PAW data, which differ from the ground state's."}, "notes": ["The gradients are for atoms at rest. Vzz is the tensor's principal value of largest size. A coupling is the size of eQVzz/h, for the isotope's tabulated quadrupole moment Q (Stone, IAEA, INDC(NDS)-0833, 2021). A site's number counts its element's sites in the structure's order.", "Spin–orbit coupling is left out, which can move the gradients at and beside Au and Sb. In our tests it moved some heavy elements' by next to nothing, and Bi's in Bi₂Se₃ by over half."], "caution": "Some of these results are doubtful; see the notes after them.", "structure": {"cell": {"a": 4.73, "b": 6.907, "c": 8.096, "alpha": 99.2, "beta": 89.99, "gamma": 69.69}, "sites": [["Au", "2i", 0.0223, 0.34, 0.1], ["Au", "2i", -0.1497, 0.8913, 0.3991], ["Au", "2i", 0.3489, 0.9105, 0.8772], ["Au", "2i", 0.302, 0.4009, 0.4312], ["Si", "2i", -0.1347, 0.2537, 0.3641], ["Sb", "2i", 0.4531, 0.2803, 0.8361]], "relaxed_in": "r²SCAN", "starting_structure": "a calculated one from the Alexandria database"}, "values": {"sites": {"Au1": {"Vzz_1e21_V_per_m2": 16.8, "asymmetry": 0.82, "Vzz_axis": "at 77° to its shortest bond (to Si)", "isotope": "197Au", "quadrupole_coupling_size_MHz": 222, "highest_NQR_line_MHz": 123}, "Au2": {"Vzz_1e21_V_per_m2": 27.8, "asymmetry": 0.69, "Vzz_axis": "at 80° to its shortest bond (to Si)", "isotope": "197Au", "quadrupole_coupling_size_MHz": 368, "highest_NQR_line_MHz": 198}, "Au3": {"Vzz_1e21_V_per_m2": 14.6, "asymmetry": 0.56, "Vzz_axis": "at 81° to its shortest bond (to Si)", "isotope": "197Au", "quadrupole_coupling_size_MHz": 193, "highest_NQR_line_MHz": 101}, "Au4": {"Vzz_1e21_V_per_m2": -18.7, "asymmetry": 0.61, "Vzz_axis": "towards a neighbouring Si", "isotope": "197Au", "quadrupole_coupling_size_MHz": 248, "highest_NQR_line_MHz": 131}, "Si": {"Vzz_1e21_V_per_m2": 2.26, "asymmetry": 0.83}, "Sb": {"Vzz_1e21_V_per_m2": 15.6, "asymmetry": 0.71, "isotope": "121Sb", "quadrupole_coupling_size_MHz": 205, "highest_NQR_line_MHz": 56.9}}}, "ground_state": {"method": "r²SCAN", "program": "dft", "energy_above_hull_meV_per_atom": 24, "magnetic_order": "none"}, "notes_on_the_results": {"notes": ["By Löwdin's projections in the DFT code, Au1's d orbitals hold 9.66 electrons, and dxy + dx²−y² − (dxz + dyz)/2 − dz² is −0.12, with z along the axis of Vzz; Au2's d orbitals hold 9.65 electrons, and dxy + dx²−y² − (dxz + dyz)/2 − dz² is −0.17, with z along the axis of Vzz; Au4's d orbitals hold 9.64 electrons, and dxy + dx²−y² − (dxz + dyz)/2 − dz² is +0.08, with z along the axis of Vzz. These counts move charge from anions to cations, so they compare only between sites with like neighbours, and to about 0.03 electron. A positive imbalance makes Vzz more positive, but uneven p orbitals, which aren't counted, often outweigh it.", "The gradient at Au1, Au2, Au3 and Au4 is less sure than the known error says. Those of linear gold(I) were 11 to 38% too small, and those of square-planar gold(III) up to 1.9 mm/s off, most of all where the measured one is near zero.", "At Si and Sb, a coarser mesh of k-points may change the gradient by up to a quarter, or by 0.04 × 10²¹ V/m² where it is small.", "Where the asymmetry is near 1, Vzz's sign and axis say little.", "The remaining notes are on the crystal's structure and ground state.", "The crystal's relaxation moved far from the starting structure."]}, "run_times": {"this_property": ["r²SCAN single point with electric field gradients (12 atoms, 882 k-points): 72 s on 16 vCPUs (Intel Xeon).", "r²SCAN single point with electric field gradients on a coarser k-mesh as a check (12 atoms, 378 k-points): 1.7 min on 4 vCPUs (Intel Xeon).", "r²SCAN single point (12 atoms, 378 k-points): 32 s on 16 vCPUs (AMD EPYC).", "Together these used 34 vCPU-minutes."]}}